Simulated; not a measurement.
{"formula": "CuP2O6", "space_group": "C2/c", "property": "phonon spectrum", "method": {"name": "harmonic phonons by finite displacements in r²SCAN", "program": "Our DFT code for the forces and phonopy 4.13 for the interpolation, with our own scripts for the force constants and sums", "known_error": "In our tests of r²SCAN, 11 of 136 crystals with a measured structure had an imaginary mode, and in 7 crystals whose lowest mode was at 20i to 73i cm⁻¹, VASP's lay within 9 cm⁻¹ of it."}, "notes": ["The force constants are from frozen waves at 6 distinct wavevectors, on a superlattice that is at least 9 Å across.", "The LO–TO splitting is from Born charges and ε∞ found by perturbation theory in our DFT code with PBEsol+U, on the crystal as relaxed in PBEsol+U, with a U of 7 eV on Cu, so the longitudinal modes and the highest frequency are less sure than the rest.", "The optical frequencies at Γ are without the shift of the longitudinal modes.", "The zone's boundary is listed only where a wave doubles the cell.", "The dispersion's lines are in the reciprocal axes of the conventional cell, and run from Γ up to the wave that doubles the primitive cell. A point with * is interpolated, which is least sure for the lowest branches, and can make a real mode imaginary. At ζ = 0 the longitudinal modes have their shift for that direction. On a superlattice under 10 Å across, a low mode with * can be off by half or more, as one was in our test of HfVGe.", "A negative frequency is an imaginary one.", "Wavevectors q are in the reciprocal axes of the conventional cell.", "The remaining notes are on the crystal's structure and ground state.", "A crystal with this formula and space group has been made, but this one began from another, predicted structure, and needn't have the same arrangement of atoms.", "r²SCAN can choose the wrong magnetic order, or give one to a crystal that really has none."], "caution": "Some of these results are doubtful; see the notes after them.", "structure": {"cell": {"a": 9.923, "b": 8.854, "c": 4.956, "beta": 110.79}, "sites": [["Cu", "4e", 0, 0.1109, 0.25], ["P", "8f", 0.2144, 0.4068, 0.2427], ["O", "8f", 0.1228, 0.0803, 0.6453], ["O", "8f", 0.1483, 0.2554, 0.1827], ["O", "8f", 0.153, 0.4927, 0.4586]], "relaxed_in": "r²SCAN", "starting_structure": "a calculated one from the Materials Project"}, "values": {"has_imaginary_modes": true, "most_imaginary_frequency_cm-1": -71, "most_imaginary_at": "q = (1, 0, 0)", "highest_frequency_cm-1": 1337, "optical_frequencies_at_gamma_cm-1": [93, 108, 109, 111, 132, 157, 183, 185, 193, 198, 199, 223, 225, 254, 258, 307, 308, 331, 347, 360, 364, 365, 384, 387, 403, 462, 465, 477, 495, 498, 533, 544, 550, 580, 582, 685, 708, 771, 772, 895, 897, 993, 1016, 1067, 1070, 1079, 1141, 1232, 1242, 1250, 1254], "highest_longitudinal_frequency_at_gamma_cm-1": 1335, "frequencies_at_zone_boundary_cm-1": {"q = (1, 0, 0)": [-71, 27, 71, 85, 97, 115, 130, 135, 145, 162, 170, 179, 185, 194, 197, 229, 239, 267, 308, 311, 315, 357, 358, 367, 376, 381, 404, 413, 456, 465, 468, 493, 496, 543, 555, 560, 578, 584, 687, 717, 765, 778, 895, 896, 1015, 1027, 1067, 1074, 1093, 1149, 1194, 1214, 1258, 1336], "q = (1/2, 1/2, 0)": [59, 71, 81, 95, 102, 105, 107, 137, 152, 173, 175, 181, 187, 203, 208, 227, 241, 264, 309, 316, 331, 337, 360, 367, 367, 378, 396, 412, 454, 472, 482, 486, 529, 532, 546, 554, 578, 584, 688, 712, 768, 775, 895, 897, 1006, 1021, 1073, 1079, 1115, 1124, 1219, 1238, 1260, 1324], "q = (1/2, 1/2, 1/2)": [73, 104, 112, 113, 118, 132, 143, 146, 166, 178, 195, 207, 219, 221, 242, 249, 253, 260, 308, 320, 333, 339, 341, 347, 359, 360, 436, 439, 448, 454, 474, 477, 491, 498, 582, 587, 601, 611, 702, 707, 727, 729, 988, 994, 1009, 1018, 1069, 1069, 1095, 1096, 1222, 1239, 1245, 1271], "q = (1, 0, 1/2)": [73, 73, 109, 109, 127, 127, 136, 136, 171, 171, 177, 177, 225, 225, 248, 248, 253, 253, 324, 324, 328, 328, 339, 339, 361, 361, 440, 440, 454, 454, 468, 468, 504, 504, 583, 583, 606, 606, 698, 698, 734, 734, 995, 995, 1012, 1012, 1078, 1078, 1089, 1089, 1206, 1206, 1270, 1270], "q = (0, 0, 1/2)": [89, 89, 105, 105, 134, 134, 152, 152, 176, 176, 218, 218, 228, 228, 246, 246, 250, 250, 310, 310, 334, 334, 338, 338, 372, 372, 436, 436, 446, 446, 471, 471, 500, 500, 584, 584, 610, 610, 707, 707, 724, 724, 984, 984, 1018, 1018, 1073, 1073, 1099, 1099, 1240, 1240, 1252, 1252]}, "dispersion_cm-1": {"(ζ, 0, 0)": {"ζ = 0": [0, 0, 0, 93, 108, 109, 111, 132, 157, 185, 185, 193, 198, 199, 225, 230, 258, 292, 307, 308, 331, 347, 360, 364, 365, 384, 387, 409, 462, 465, 479, 495, 498, 534, 544, 550, 580, 582, 696, 708, 771, 772, 895, 897, 993, 1016, 1067, 1079, 1124, 1141, 1232, 1242, 1254, 1313], "ζ = 1/2*": [-44, 54, 78, 91, 96, 109, 114, 135, 151, 172, 179, 185, 186, 201, 209, 227, 234, 282, 305, 309, 323, 353, 360, 363, 372, 385, 394, 413, 450, 472, 475, 494, 497, 541, 551, 555, 577, 584, 692, 711, 767, 777, 895, 897, 1005, 1020, 1067, 1084, 1109, 1136, 1218, 1229, 1256, 1327], "ζ = 1": [-71, 27, 71, 85, 97, 115, 130, 135, 145, 162, 170, 179, 185, 194, 197, 229, 239, 267, 308, 311, 315, 357, 358, 367, 376, 381, 404, 413, 456, 465, 468, 493, 496, 543, 555, 560, 578, 584, 687, 717, 765, 778, 895, 896, 1015, 1027, 1067, 1074, 1093, 1149, 1194, 1214, 1258, 1336]}, "(0, ζ, 0)": {"ζ = 0": [0, 0, 0, 93, 108, 109, 126, 132, 157, 183, 185, 193, 198, 214, 223, 225, 254, 258, 308, 310, 338, 347, 360, 364, 365, 384, 387, 403, 462, 470, 477, 495, 533, 537, 544, 550, 582, 584, 685, 708, 771, 772, 895, 897, 993, 1028, 1070, 1079, 1092, 1141, 1232, 1242, 1250, 1335], "ζ = 1/2*": [43, 59, 85, 98, 102, 105, 116, 145, 145, 168, 173, 184, 190, 200, 218, 224, 249, 259, 309, 315, 329, 343, 354, 369, 371, 379, 398, 408, 462, 466, 480, 485, 520, 538, 549, 554, 581, 583, 687, 714, 768, 775, 894, 896, 1003, 1027, 1068, 1078, 1092, 1146, 1215, 1235, 1250, 1337], "ζ = 1": [-71, 27, 71, 85, 97, 115, 130, 135, 145, 162, 170, 179, 185, 194, 197, 229, 239, 267, 308, 311, 315, 357, 358, 367, 376, 381, 404, 413, 456, 465, 468, 493, 496, 543, 555, 560, 578, 584, 687, 717, 765, 778, 895, 896, 1015, 1027, 1067, 1074, 1093, 1149, 1194, 1214, 1258, 1336]}, "(0, 0, ζ)": {"ζ = 0": [0, 0, 0, 93, 108, 111, 111, 132, 157, 184, 185, 193, 198, 199, 223, 225, 258, 259, 307, 308, 331, 347, 360, 364, 365, 384, 387, 408, 462, 465, 495, 498, 525, 544, 550, 576, 580, 582, 685, 708, 771, 772, 897, 993, 1001, 1016, 1067, 1079, 1110, 1141, 1232, 1242, 1254, 1262], "ζ = 1/4*": [50, 64, 96, 98, 123, 124, 156, 157, 182, 185, 189, 196, 210, 223, 227, 233, 248, 272, 277, 294, 323, 344, 347, 361, 366, 386, 410, 422, 445, 475, 482, 495, 512, 517, 559, 579, 594, 602, 680, 708, 749, 761, 930, 1003, 1007, 1016, 1072, 1079, 1101, 1122, 1236, 1240, 1250, 1260], "ζ = 1/2": [89, 89, 105, 105, 134, 134, 152, 152, 176, 176, 218, 218, 228, 228, 246, 246, 250, 250, 310, 310, 334, 334, 338, 338, 372, 372, 436, 436, 446, 446, 471, 471, 500, 500, 584, 584, 610, 610, 707, 707, 724, 724, 984, 984, 1018, 1018, 1073, 1073, 1099, 1099, 1240, 1240, 1252, 1252]}}, "density_of_states": {"bin_width_cm-1": 100, "percent_of_modes": [5, 17, 13, 13, 11, 9, 3, 6, 0, 3, 9, 2, 7, 1], "percent_imaginary": 0.2}, "mean_frequency_cm-1": null, "zero_point_energy_meV_per_atom": null, "vibrational_entropy_J_per_K_mol_atoms": null, "isochoric_heat_capacity_J_per_K_mol_atoms": null}, "ground_state": {"method": "r²SCAN", "program": "our DFT code", "energy_above_hull_meV_per_atom": 14, "magnetic_order": "antiferromagnetic", "kind_of_order_is_decided_in_this_method": false}, "notes_on_the_results": {"notes": ["There are imaginary modes at 1 of the 6 wavevectors that were calculated. The lowest calculated mode is 71i cm⁻¹ at the zone-boundary point q = (1, 0, 0). It has 63% of its kinetic energy on O and 34% on P, and moves the atoms mostly along b. O moves furthest. So the crystal would distort at 0 K, unless zero-point motion prevents it. Heat can make such a structure stable, which harmonic phonons can't show.", "The sums over the modes don't count as values, since they need every mode to be real. With every imaginary mode, which is 0.2% of all, taken as a real one of the same size, the sums over the zone give a mean frequency of 517 cm⁻¹, a zero-point energy of 96.2 meV per atom, and at 298 K an entropy of 15.8 and a heat capacity of 15.8 J/(K·mol of atoms). The lowest gap in the spectrum runs from 614 to 673 cm⁻¹.", "The forces are those of its calculated antiferromagnetic order at 0 K.", "The remaining notes are on the crystal's structure and ground state.", "The crystal lies 14 meV per atom above another structure of this formula, a measured one (COD 1007060) in space group C2/c too but with its atoms arranged differently.", "The magnetic order is undecided, since the lowest states are too close to rank with confidence.", "The gap depends on the order: in r²SCAN and on the same k-points, another state, with a net moment of 1.0 μB per formula unit, has a gap that is 0.26 eV narrower.", "Without a U, the gap in r²SCAN of a compound with moments on an open d shell can be several times too narrow."]}, "run_times": {"this_property": ["Our DFT code, r²SCAN single point, 125 runs (spin-polarised): from 35 s (18 atoms, 320 k-points) to 4.7 min (36 atoms, 160 k-points) on 16 vCPUs, summing to 4.9 h.", "Our DFT code, PBEsol+U single point, 4 runs (18 atoms, spin-polarised): from 11 s (30 k-points, light settings) to 31 s (48 k-points) on 4 vCPUs (Intel Xeon), summing to 79 s.", "Our DFT code, PBEsol+U single point (18 atoms, 196 k-points, spin-polarised): 23 s on 16 vCPUs (Intel Xeon).", "Our DFT code, PBEsol+U search for the lowest filling of the orbitals, 2 runs (18 atoms, 12 k-points, spin-polarised, light settings): 8 to 46 s each on 4 vCPUs (Intel Xeon).", "Our DFT code, PBEsol+U relaxation (18 atoms, 48 k-points, spin-polarised, 7 steps): 12 s on 16 vCPUs (AMD EPYC).", "Our DFT code, PBEsol+U single point with band energies, 3 runs (18 atoms, 196 k-points, spin-polarised): from 22 s (bands at 10 k-points) to 46 s (bands at 106 k-points) on 16 vCPUs (Intel Xeon), summing to 1.9 min.", "Our DFT code, PBEsol+U DFPT permittivity and Born charges with their ground state (18 atoms, 75 k-points, further k-points of its own for the field's response, spin-polarised): 79 s on 16 vCPUs (Intel Xeon).", "phonopy, phonon spectrum and thermal properties from given force constants (18 atoms): 18 s on 4 vCPUs (Intel Xeon).", "phonopy, phonon density of states from given force constants (18 atoms): 6 s on 4 vCPUs (Intel Xeon).", "phonopy, phonon dispersion from given force constants (18 atoms): 2 s on 4 vCPUs (Intel Xeon).", "Together these used 80 vCPU-hours."]}}